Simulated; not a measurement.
{"formula": "Cu2Sb", "space_group": "P4/nmm", "property": "a structure, formation energy and energy above competing phases from up to four learned potentials", "method": {"name": "a look by learned potentials, starting from the crystal as relaxed in r²SCAN", "program": "UPET 0.3.1; MACE 0.3.16; ASE 3.30", "run_in": "the learned potential PET-MAD", "as_run": ["Learned potentials relaxed the crystal again, with its symmetry kept, so the structure and all values here come from their relaxations and not from DFT's. They give no moments and no gap. This is PET-MAD's structure."], "in_general": "Up to four learned potentials, and not DFT, relax the crystal, its elements and its likeliest competing phases: PET-MAD 1.6 and PET-OMATPES, which learned r²SCAN, and PET-OMat and MACE-MPA-0, which learned PBE. The first that suits it gives the values. None has dispersion or tells magnetic orders apart. For nine in ten dense, nonmagnetic crystals, volume was within 1% of r²SCAN's, and energy above competing phases within 25 meV per atom. ASE relaxes each structure, and our own scripts compare their energies. A gas is taken as a solid, with a fixed correction to r²SCAN's gas in the potentials that learned that functional."}, "notes": ["potential | learned from | space group | volume (Å³ per atom) | formation energy (eV per atom) | height above the lowest mixture (meV per atom)", "Fixed settings of the potentials' relaxations of a crystal and its competing phases, unless a run says otherwise: BFGS moves the atoms and the cell together, in steps of up to 0.15 Å, until the forces are under 0.003 eV/Å or ten energies in a row lie within 0.04 meV per atom. It stops after 300 steps, or fewer in a cell of over 20 atoms, and has then settled only if its energy moved by under 2 meV per atom in the last fifth of those steps."], "values": {"volume_in_a_learned_potential_at_its_own_relaxed_structure_in_Å³_per_atom": 16.14, "formation_energy_in_a_learned_potential_at_its_own_relaxed_structures_in_eV_per_atom": 0.036, "energy_above_competing_phases_in_a_learned_potential_at_its_own_relaxed_structures_in_meV_per_atom": 36}, "structure": {"origin_choice": 2, "cell": {"a": 3.999, "c": 6.057}, "sites": [["Cu", "2a", 0.75, 0.25, 0], ["Cu", "2c", 0.25, 0.25, 0.2654], ["Sb", "2c", 0.25, 0.25, 0.7016]], "relaxed_in": "r²SCAN", "starting_structure": "a measured one from the Crystallography Open Database"}, "notes_on_the_results": {"notes": ["Learned potentials relaxed the crystal again, with its symmetry kept, so the structure and all values here come from their relaxations and not from DFT's. They give no moments and no gap. This is PET-MAD's structure.", "Relaxed Cu₂Sb: space group P4/nmm, 6 atoms in the primitive cell, 16.14 Å³ per atom, 8.54 g/cm³", "{\"group\": \"P4/nmm\", \"origin\": 2, \"cell\": {\"a\": 3.998, \"c\": 6.056}, \"sites\": [[\"Cu\", \"2a\", 0.75, 0.25, 0], [\"Cu\", \"2c\", 0.25, 0.25, 0.2669], [\"Sb\", \"2c\", 0.25, 0.25, 0.7021]]}", "Neighbours: Cu1 has 8 Cu (4 at 2.57 and 4 at 2.83 Å) and 4 Sb at 2.69 Å [cuboctahedron]. Cu2 has 4 Cu at 2.57 Å and 5 Sb (1 at 2.64 and 4 at 2.83 Å). Sb has 9 Cu (1 at 2.64, 4 at 2.69 and 4 at 2.83 Å). The shortest Sb–Sb distance is 3.74 Å.", "PET-MAD | r²SCAN | P4/nmm | 16.14 | 0.036 | 36", "PET-OMATPES | r²SCAN | P4/nmm | 16.12 | 0.019 | 19", "PET-OMat | PBE | P4/nmm | 16.46 | 0.006 | 6", "MACE-MPA-0 | PBE | P4/nmm | 16.49 | 0.016 | 16", "Each potential's energies are on its own scale. It relaxed the elements too, and the listed phase that was likeliest to compete: one compound of another formula. In PET-MAD the energy above these competing phases is 36 meV per atom, which is the height above the mixture.", "In each potential, the lowest mixture is 67% elemental Cu (space group Fm-3m) and 33% elemental Sb (space group R-3m), by atoms.", "Relaxing the crystal took 2 steps in PET-MAD, 4 steps in PET-OMATPES (from PET-MAD's result), 14 steps in PET-OMat and 15 steps in MACE-MPA-0."]}, "run_times": {"this_calculation": ["The learned potentials MACE-MPA-0, PET-MAD, PET-OMat and PET-OMATPES, relaxation in each, 6 runs: from 16 s (6 atoms) to 28 s (1 atom) on 4 vCPUs (AMD EPYC), summing to 2.4 min."]}}